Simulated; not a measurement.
{"formula": "Ti3Sn", "space_group": "Pmmn", "property": "electric field gradients and quadrupole couplings", "method": {"name": "r²SCAN", "program": "dft", "known_error": "In our tests on 74 crystals, none a known magnet or with a U, 83 quadrupole couplings lay typically 10% from the measured ones, but small ones can be far off, and in four salts with nearly degenerate d orbitals Fe's Mössbauer splittings were mostly 1.6 to 3 times too large."}, "notes": ["The gradients are for atoms at rest. Vzz is the tensor's principal value of largest size. A coupling is the size of eQVzz/h, for the isotope's tabulated quadrupole moment Q (Stone, IAEA, INDC(NDS)-0833, 2021). A site's number counts its element's sites in the structure's order.", "Spin–orbit coupling is left out, which can move the gradients at and beside Sn. In our tests it moved some heavy elements' by next to nothing, and Bi's in Bi₂Se₃ by over half.", "The gradients are those of the magnetic state, whose order, uneven filling of the orbitals or slight distortion can give a site a gradient or an asymmetry that the structure's symmetry forbids. Where it makes a site's atoms differ, the largest is given. An NQR line leaves out the hyperfine field of that order, which would split it.", "The remaining notes are on the crystal's structure and ground state.", "r²SCAN can give a metal moments that are too large, or that the real one lacks, and can choose the wrong order."], "caution": "Some of these results are doubtful; see the notes after them.", "values": {"sites": {"Ti1": {"Vzz_1e21_V_per_m2": -4.25, "asymmetry": 0.31, "Vzz_axis": "along c", "isotope": "49Ti", "quadrupole_coupling_size_MHz": 25.4, "highest_NQR_line_MHz": 5.39}, "Ti2": {"Vzz_1e21_V_per_m2": -0.79, "asymmetry": 0.25, "Vzz_axis": "at 80° to its shortest bond (to Ti)", "isotope": "49Ti", "quadrupole_coupling_size_MHz": 4.73, "highest_NQR_line_MHz": 1.01}, "Sn": {"Vzz_1e21_V_per_m2": 3.15, "asymmetry": 0.88}}}, "structure": {"origin_choice": 2, "cell": {"a": 4.759, "b": 5.755, "c": 5.279}, "sites": [["Ti", "2a", 0.25, 0.25, 0.1505], ["Ti", "4e", 0.25, 0.0019, 0.6452], ["Sn", "2b", 0.25, 0.75, 0.1592]], "relaxed_in": "r²SCAN", "starting_structure": "a calculated one from the Open Quantum Materials Database"}, "ground_state": {"method": "r²SCAN", "program": "dft", "energy_above_hull_meV_per_atom": 24, "magnetic_order": "antiferromagnetic"}, "notes_on_the_results": {"notes": ["At Sn, a coarser mesh of k-points may change the gradient by up to a quarter, or by 0.04 × 10²¹ V/m² where it is small.", "Where the asymmetry is near 1, Vzz's sign and axis say little.", "The remaining notes are on the crystal's structure and ground state.", "The crystal lies 24 meV per atom above another structure of this formula, one built by analogy in space group Pm-3n.", "Another structure of this formula, one from the Materials Project in space group Cmcm, lies 11 meV per atom below the crystal."]}, "run_times": {"this_property": ["r²SCAN single point with electric field gradients, 2 runs (8 atoms, spin-polarised): 3.7 min (1,260 k-points) and 4.9 min (2,640 k-points) on 16 vCPUs (Intel Xeon)."]}}